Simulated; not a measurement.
{"step": "CH2C(C)CH* → CH2CC* + CH*", "face": "D0₂₃-ZrAl₃(110)", "about": "Part of a network of reactions for the thermal atomic layer deposition of ZrAl3 on itself. The slab was cut from the crystal at rev-vdW-DF2's lattice (a = 4.007, c = 17.296 Å), and is 8.6 Å thick, with its lowest 57% of atoms held and Al outermost. In rev-vdW-DF2 it had the lowest surface energy of 26 endings of 5 low-index faces that aren't polar, each in its smallest cell, at chemical potentials midway between those of the film's equilibria with its two neighbouring solids. In rev-vdW-DF2's tests of this slab with Cl, CO and an adatom, a finer k-mesh than the energies' moved an energy of adsorption by up to 0.03 eV (1.9%), a wider cell (where the site was the same) by 0.01 eV (0.7%), and more held layers by 0.05 eV (3.6%), where the percentages are of those energies' mean size. The film is taken to be this form of the crystal, though it may grow in another, or be amorphous.", "method": "Plane-wave PAW DFT in our DFT code. rev-vdW-DF2 made the structures and vibrations, from starts that learned potentials proposed, and r²SCAN+rVV10, optB88-vdW and RPBE are single points on those structures. optB88-vdW is close kin to rev-vdW-DF2, so their agreement shows little, and RPBE has no dispersion, so it binds large fragments too weakly. A star marks what is adsorbed. Each fragment is alone in its cell on a clean face, where a film that grows is crowded and rough. Energies are electronic, with no zero-point energy unless they say so. The slab is Al66Zr18, with its lowest 48 atoms held, in a cell of 1.47 nm² by 25 Å, with a dipole correction. Its k-mesh is 2×2 shifted for structures and 3×3 shifted for energies, which are extrapolated from a Gaussian smearing of 0.2 eV. Each energy had a search for lower electronic states. rev-vdW-DF2's also tested for a magnet, and the other methods have spin only where it found one. Wavenumbers are with the slab held still, so by the reduced mass the stretch of a bond to one of its atoms is too low, by up to about half where that atom is much the lighter. Reactants and products are each at their lowest found, and apart, from runs that aren't among those timed here. Atoms count as bonded within 1.22 times the sum of their covalent radii plus 0.1 Å, and hollows of different stacking aren't told apart.", "search": "The learned potential PET-MAD began 18 scans and 40 guesses with the bonds half made, and refined the lowest, which it also tried at 24 other places. Another learned potential climbed from 32 copies of the lowest tops. DFT tried 2 of the lowest paths, and a lower one may exist. Moves between sites and conformers are taken to be faster than the step. One calculator jumped between all these structures, which is the likely cause of any warning on its trajectory's energy.", "known_errors": ["Against 15 barriers of small molecules on Ru, Rh, Ir and NiAl, derived from measurements (three are those of functionals that match molecular beams, one of them RPBE), the mean absolute error was 0.41 eV (46% of the mean size) in rev-vdW-DF2, 0.50 (55%) in r²SCAN+rVV10, 0.35 (39%) in optB88-vdW and 0.16 (18%) in RPBE. On average rev-vdW-DF2 put the 7 from the gas 0.56 eV (77%) too low, the 5 splittings on the surface 0.29 eV (31%) too low and the 3 recombinations 0.28 eV (22%) too high. In rev-vdW-DF2, 29 differences between them of over 0.2 eV (0.87 on average) were 58% off, and 86% had the right sign. So rev-vdW-DF2 missed our pass mark (0.2 eV and 25%, with differences under 50% off and 85% right in sign). RPBE met it. Trends between faces are barely tested. No measured case had a halogen, a precursor or a large ligand, or was on Mo or a silicide.", "A random 162 steps were searched again on PET-MAD alone, about three times as hard and from another seed. In rev-vdW-DF2 its top was over 0.1 eV lower (about 14% of a typical barrier) in 24, and that much higher in 11. Only 10 of the lower ones were converged saddles that lead to the products, and those were at most 0.5 eV lower.", "As a test of the program alone, VASP made r²SCAN+rVV10 single points on the same structures for 1099 steps of smaller fragments without spin. Its barriers differed from our DFT code's by a mean 0.004 eV (0.6% of their mean size), and by at most 0.03."], "outcome": "The top is a saddle that was converged on DFT's forces, with a negative curvature along its mode. DFT relaxations from its two sides gave the structures before and after it. Those could stop at 0.05 eV/Å, so either may be a shelf and no true minimum.", "top_above_the_reactants_eV": {"rev-vdW-DF2": 1.57, "r²SCAN+rVV10": 1.54, "optB88-vdW": 1.49, "RPBE": 1.55, "range": "0.08 eV, 5% of their mean size (0.08 eV without RPBE)"}, "reaction_energy_eV": {"rev-vdW-DF2": 0.53, "r²SCAN+rVV10": 0.43, "optB88-vdW": 0.49, "RPBE": 0.54, "range": "0.11 eV, 22% of their mean size (0.10 eV without RPBE)", "signs": "agree"}, "rates": {"about": "By transition-state theory, at kT/h over the highest in free energy of the top and the two sides, with no tunnelling, diffusion or count of equivalent paths. Where two fragments meet, a constant is per site, and is to be multiplied by both coverages. The adsorbate's atoms vibrate harmonically on a rigid slab, with imaginary modes and those under 50 cm⁻¹ raised to that, which understates the entropy of what is loosely bound.", "°C": [200, 300, 400], "forward": {"rev-vdW-DF2_zero_point_change_to_the_top_eV": -0.07, "rev-vdW-DF2_prefactor_over_the_top_at_300_°C_per_s": "5.4e+13", "log10_rate_constant_per_s": {"rev-vdW-DF2": [-2.4, 0.5, 2.6], "r²SCAN+rVV10": [-2.0, 0.8, 2.8], "optB88-vdW": [-1.5, 1.3, 3.2], "RPBE": [-2.1, 0.7, 2.7], "range": [0.9, 0.8, 0.6], "range_without_RPBE": [0.9, 0.8, 0.6]}}, "backward": {"rev-vdW-DF2_zero_point_change_to_the_top_eV": 0.03, "rev-vdW-DF2_prefactor_over_the_top_at_300_°C_per_s": "5.3e+12", "log10_rate_constant_per_s": {"rev-vdW-DF2": [1.3, 3.3, 4.7], "r²SCAN+rVV10": [0.6, 2.7, 4.2], "optB88-vdW": [1.7, 3.7, 5.0], "RPBE": [1.6, 3.6, 4.9], "range": [1.1, 1.0, 0.8], "range_without_RPBE": [1.1, 1.0, 0.8]}}}, "in_rev-vdW-DF2": {"apart": {"CH2C(C)CH*": "C to 3 Al and 1 Zr; C to 2 Al; C to 1 Al", "CH*": "C to 2 Al and 2 Zr", "CH2CC*": "C to 2 Al and 1 Zr; C to 1 Al and 1 Zr; C to 1 Al"}, "along_the_path": {"before": {"eV_against_the_top_on_the_structures_mesh": -0.81, "parting_C2–C3_Å": 1.49, "bonded": "C to 2 Al and 1 Zr (×2)"}, "top": {"eV_against_the_top_on_the_structures_mesh": 0.0, "parting_C2–C3_Å": 2.09, "bonded": "C to 2 Al and 1 Zr (×2); C to 1 Zr"}, "after": {"eV_against_the_top_on_the_structures_mesh": -0.61, "parting_C2–C3_Å": 3.33, "bonded": "C to 2 Al and 1 Zr; C to 2 Al and 2 Zr"}}, "at_the_top": {"bonds_to_the_slab_Å": {"C1–Al(s)": [1.96, 1.98], "C1–Zr(s)": [2.37], "C2–Zr(s)": [2.76], "C3–Al(s)": [1.96, 1.96], "C3–Zr(s)": [2.48]}, "own_bonds_Å": {"C1–C2": 1.38, "C3–H4": 1.1, "C2–C5": 1.34, "C5–H6": 1.09, "C5–H7": 1.09}, "bader_charge_e": -3.28, "bader_charges_e": {"C1": -1.53, "C2": -0.19, "C3": -1.67, "H4": 0.06, "C5": -0.01, "H6": 0.02, "H7": 0.04}, "work_function_eV": {"clean": 4.21, "with_it": 4.19}, "d_band_centre_of_the_bonded_atoms_when_clean_eV": 1.24, "largest_move_of_a_slab_atom_Å": 0.36, "wavenumbers_cm-1": "376i 57 174 261 289 411 452 515 522 625 641 658 761 845 987 1089 1401 1621 3023 3041 3140", "structure_Å": "C1 0.00 0.00 0.60; C2 0.62 -0.88 1.46; C3 2.14 -2.09 0.70; H4 2.44 -2.30 1.73; C5 0.55 -1.27 2.74; H6 1.14 -2.06 3.19; H7 -0.15 -0.73 3.39; Zr(s) 1.05 -1.02 -1.26; Al(s) -1.74 -0.50 -0.19; Al(s) 0.50 1.75 -0.15; Al(s) 3.70 -1.12 -0.02; Al(s) 1.21 -3.67 0.01"}}, "run_times": ["a search for a fragment's poses with the learned potential PET-MAD (91 atoms): 573 s on 16 vCPUs (Intel Xeon).", "a search for a step's saddles with the learned potential PET-MAD (91 atoms): 1,120 s on 16 vCPUs (Intel Xeon).", "rev-vdW-DF2 search for a saddle and its ends in our DFT code, with the learned potential PET-MAD choosing the steps (91 atoms): 517 s on 16 vCPUs (AMD EPYC).", "rev-vdW-DF2 relaxation of a slab in our DFT code (84 atoms): 34 s on 16 vCPUs (Intel Xeon).", "rev-vdW-DF2 single point on a slab in our DFT code, with a search for lower electronic states, 3 runs (84 to 91 atoms): 63 to 872 s each on 16 vCPUs (AMD EPYC, Intel Xeon).", "r²SCAN+rVV10 single point on a slab in our DFT code, with a search for lower electronic states, 2 runs (84 to 91 atoms): 99 s each on 16 vCPUs (AMD EPYC).", "optB88-vdW single point on a slab in our DFT code, with a search for lower electronic states, 2 runs (84 to 91 atoms): 56 to 61 s each on 16 vCPUs (AMD EPYC, Intel Xeon).", "RPBE single point on a slab in our DFT code, with a search for lower electronic states, 2 runs (84 to 91 atoms): 31 to 43 s each on 16 vCPUs (AMD EPYC).", "searches for saddles and their ends with a learned potential, and not DFT (91 atoms): 9 s on one shared H100.", "rev-vdW-DF2 force constants of an adsorbate by finite differences in our DFT code, 2 runs (91 atoms): 475 to 590 s each on 16 vCPUs (Intel Xeon)."]}